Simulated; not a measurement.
{"formula": "Sr2ZnP", "space_group": "Amm2", "property": "electric field gradients and quadrupole couplings", "method": {"name": "r²SCAN+rVV10", "program": "dft", "known_error": "In our tests on 74 crystals, 83 quadrupole couplings of various elements lay typically 10% from the measured ones, and within 25% four times in five, though small ones can be far off."}, "notes": ["The gradients are for atoms at rest. Vzz is the tensor's principal value of largest size. A coupling is the size of eQVzz/h, for the isotope's tabulated quadrupole moment Q (Stone, IAEA, INDC(NDS)-0833, 2021). A site's number counts its element's sites in the structure's order."], "caution": "Some of these results are doubtful; see the notes after them.", "structure": {"cell": {"a": 4.265, "b": 4.478, "c": 11.46}, "sites": [["Sr", "2a", 0, 0, 0], ["Sr", "2b", 0.5, 0, 0.2772], ["Zn", "2a", 0, 0, 0.7046], ["P", "2b", 0.5, 0, 0.5658]], "relaxed_in": "r²SCAN+rVV10", "starting_structure": "a calculated one from the Alexandria database"}, "values": {"sites": {"Sr1": {"Vzz_1e21_V_per_m2": -0.76, "asymmetry": 0.67, "isotope": "87Sr", "quadrupole_coupling_size_MHz": 5.59, "highest_NQR_line_MHz": 0.897}, "Sr2": {"Vzz_1e21_V_per_m2": -5.42, "asymmetry": 0.26, "isotope": "87Sr", "quadrupole_coupling_size_MHz": 40.0, "highest_NQR_line_MHz": 6.62}, "Zn": {"Vzz_1e21_V_per_m2": 2.02, "asymmetry": 0.81, "Vzz_axis": "along a", "isotope": "67Zn", "quadrupole_coupling_size_MHz": 5.95, "highest_NQR_line_MHz": 1.62}, "P": {"Vzz_1e21_V_per_m2": -3.24, "asymmetry": 0.5}}}, "ground_state": {"method": "r²SCAN+rVV10", "program": "dft", "energy_above_hull_meV_per_atom": 115, "magnetic_order": "none"}, "notes_on_the_results": {"notes": ["At Sr1, Sr2 and P, a coarser mesh of k-points may change the gradient by up to a quarter, or by 0.04 × 10²¹ V/m² where it is small.", "Where the asymmetry is near 1, Vzz's sign and axis say little."]}, "run_times": {"this_property": ["r²SCAN+rVV10 single point with electric field gradients, 2 runs (4 atoms): 17 s (3,528 k-points) and 34 s (9,600 k-points) on 16 vCPUs (AMD EPYC)."]}}